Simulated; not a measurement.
{"formula": "TiAs2O7", "space_group": "P2_1/c", "property": "effective masses", "method": {"name": "r²SCAN without spin–orbit coupling or phonons, as the bare bands' conductivity masses, averaged over each edge's carriers at 300 K", "program": "The DFT code and BoltzTraP2 26.3.1"}, "notes": ["A carrier's mass is the harmonic mean over directions.", "The distance to the next band is the least at one k-point, among the states within 0.1 eV of the edge.", "A density-of-states mass gives the effective density of states at 300 K, and can lie under the conductivity mass where a band isn't parabolic.", "Coordinates of k are in the reciprocal axes of the conventional cell.", "The remaining notes are on the crystal's structure and ground state.", "In a wide-gap oxide of Ti, V, Nb, Ta, Mo or W, the gap in r²SCAN is typically 0 to 15% below the measured edge of absorption, by our tests."], "caution": "Some of these results are doubtful; see the notes after them.", "values": {"electron_mass_mₑ": 3.3, "electron_masses_by_direction_mₑ": {"at 3° from a": 1.6, "along b": 6.9, "at 3° from the normal to the ab plane": 7.2}, "electron_density_of_states_mass_mₑ": 5.6, "effective_density_of_conduction_states_at_300_K_per_cm3": 3.3e+20, "conduction_bottom_at": "zone-boundary point k = (0.5, 0.5, 0)", "distance_to_the_next_conduction_band_eV": 0.0, "hole_mass_mₑ": 22, "hole_masses_by_direction_mₑ": {"at 15° from the normal to the ab plane": 13, "at 15° from a": 33, "along b": 38}, "hole_density_of_states_mass_mₑ": 16, "effective_density_of_valence_states_at_300_K_per_cm3": 1.7e+21, "valence_top_at": "near k = (0.44, 0, −0.39)", "distance_to_the_next_valence_band_eV": 0.0}, "structure": {"cell": {"a": 5.129, "b": 12.952, "c": 9.63, "beta": 120.93}, "sites": [["Ti", "4e", 0.1394, 0.1535, 0.3454], ["As", "4e", 0.2678, 0.6893, 0.5608], ["As", "4e", 0.3779, 0.0157, 0.6901], ["O", "4e", 0.031, 0.1802, 0.1261], ["O", "4e", 0.1399, 0.5344, 0.2414], ["O", "4e", 0.1832, 0.7417, 0.1787], ["O", "4e", 0.2232, 0.1151, 0.5627], ["O", "4e", 0.3153, 0.5622, 0.6305], ["O", "4e", 0.4087, 0.2252, 0.9265], ["O", "4e", 0.4819, 0.0727, 0.3796]], "relaxed_in": "r²SCAN", "starting_structure": "a measured one from the Crystallography Open Database"}, "ground_state": {"method": "r²SCAN", "program": "dft", "energy_above_hull_meV_per_atom": 0, "magnetic_order": "none"}, "notes_on_the_results": {"notes": ["Two bands meet at the conduction bottom."], "on_the_method": {"known_error": "We have no test on bands as narrow as its electrons' and holes', whose masses depend strongly on the functional, and whose real carriers often hop as small polarons."}}, "run_times": {"this_property": ["r²SCAN single point with band energies, 6 runs (40 atoms, 24 k-points): from 10 s (bands at 2 k-points) to 78 s (bands at 320 k-points) on 16 vCPUs (AMD EPYC), summing to 4.7 min.", "BoltzTraP2, band interpolation and Boltzmann transport (40 atoms, 22 bands, 388 irreducible k-points): 10 s on 4 vCPUs (AMD EPYC).", "Together these used 76 vCPU-minutes."]}}